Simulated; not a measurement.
{"formula": "AgMg2GaTe4", "space_group": "I-42m", "property": "point defect", "of": {"defect": "Si on Ga's site"}, "method": {"name": "HSE06 supercell at one k-point, with the atoms held where r²SCAN+rVV10 left them after a search in PBEsol, and corrected for its size", "program": "VASP 6.6.1, with our DFT code for the band gap and the permittivities, and pydefect 0.10.1 for the correction", "known_error": "Twenty donors' levels were 0.13 eV from measured ones on average, but the eight deeper than 0.1 eV were 0.3 off and the worst 1.2."}, "notes": ["Charges from +1 to −1 were calculated, in a supercell of 48 atoms whose images lie 11.9 Å apart. There, at one mean-value k-point, away from Γ, VASP relaxed eleven defect structures with PBEsol, and then, with r²SCAN+rVV10, the best at each charge that the defect held. A relaxation stops, often at its first step in the second functional, once it is predicted to gain under 4 meV more in the first or 8 meV in the second, and that gain is counted. One that runs out of steps may have up to 50 meV left. The size correction (after Kumagai and Oba) uses a static permittivity of 8.9.", "Only the nearest neighbours are listed, so longer bonds may be left out.", "The remaining notes are on the crystal's structure and ground state.", "r²SCAN+rVV10 puts Cu's and Ag's filled d levels too high, so such a compound's gap is typically 0.6 to 1.1 eV too narrow, and can close.", "With spin–orbit coupling a gap in r²SCAN+rVV10 is usually too narrow, so it needn't be nearer the real one than the gap without."], "caution": "Some of these results are doubtful; see the notes after them.", "values": {"host_band_gap_eV": 2.18, "stable_charges": [1, 0, -1], "transition_levels": [{"charges": "+1/0", "above_valence_band_eV": 1.69, "below_conduction_band_eV": 0.49}, {"charges": "0/-1", "above_valence_band_eV": 1.8, "below_conduction_band_eV": 0.37}]}, "structure": {"cell": {"a": 6.403, "c": 12.398}, "sites": [["Ag", "2a", 0, 0, 0], ["Mg", "4d", 0, 0.5, 0.25], ["Ga", "2b", 0, 0, 0.5], ["Te", "8i", 0.2383, 0.2383, 0.3792]], "relaxed_in": "r²SCAN+rVV10", "starting_structure": "a calculated one from the Alexandria database"}, "ground_state": {"method": "r²SCAN+rVV10", "program": "our DFT code", "energy_above_hull_meV_per_atom": 15, "magnetic_order": "none"}, "notes_on_the_results": {"notes": ["VASP then ran HSE06 on three of the defect's structures and on the perfect cell, with the atoms held. Those are the states that were stable in r²SCAN or might become so, and the hybrid hasn't tested any other charge. The valence-band top is the perfect cell's highest level, moved by r²SCAN's step from its k-point to the true top, and the gap of 2.2 eV is HSE06's by our DFT code. These values leave out spin–orbit coupling, which narrows the ground state's gap by 0.20 eV.", "As the Fermi level rises through the gap, the defect's charge goes from +1 to 0, then −1. (+1/0) lies 1.69 eV above the valence-band top and 0.49 eV below the conduction-band bottom. (0/−1) lies 1.80 eV above the valence-band top and 0.37 eV below the conduction-band bottom.", "Counting from the valence-band top, the study from r²SCAN+rVV10's energies, in the same gap, has (+1/0) at 1.58 eV; (0/−1) at 1.72 eV.", "At a charge of +1, it has 4 Te at 2.55 Å, where Ga had 4 Te at 2.63 Å. At a charge of 0, with one unpaired electron and 85% of the atoms' spin on one Si and four Te, it has 4 Te at 2.65 Å, where Ga had 4 Te at 2.63 Å. At a charge of −1, it has 3 Te at 2.66 Å, 2 Mg at 3.16 to 3.19 Å and 1 Ag at 3.22 Å, where Ga had 4 Te at 2.63 Å (of which 1 Te is now 4.27 Å away), and lies 1.9 Å off the site.", "The charge 0 is stable by only 0.06 eV, which is within this method's error, so it may not be stable at all."]}, "run_times": {"this_property": ["Our DFT code, r²SCAN single point, 2 runs (8 atoms): 10 s (36 k-points) and 12 s (147 k-points) on 4 vCPUs (AMD EPYC).", "Our DFT code, r²SCAN single point with band energies, 3 runs (8 atoms): from 8 s (36 k-points, bands at 3 k-points) to 14 s (36 k-points, bands at 39 k-points) on 4 vCPUs (AMD EPYC), summing to 35 s.", "Our DFT code, HSE06 single point with band energies (8 atoms, 75 k-points, bands at 2 k-points): 93 s on 16 vCPUs (AMD EPYC).", "Our DFT code, r²SCAN DFPT Γ-point phonons, permittivity and Born charges with their ground state (8 atoms, 75 k-points, 7×7×7 k-mesh for the density and further k-points of its own for the field's response): 78 s on 16 vCPUs (AMD EPYC).", "pydefect, finite-size charge corrections, 17 runs: 2 to 3 s each on 4 vCPUs, summing to 42 s.", "Its runs, timed or not, include those on the perfect crystal, and the semilocal search for the defect's structures."]}}